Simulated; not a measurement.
{"formula": "MgMnPd6", "space_group": "I4mm", "property": "relaxed structure and formation energy", "method": {"name": "r²SCAN", "program": "dft", "known_error": "On magnetic metals in our tests, it missed measured formation enthalpies by 0.08 eV per atom and volumes by 2% on average. Its competing phases and elements may have used any of our builds. Put on one zero, their energies agreed within 0.13 meV per atom in nine of ten, but about one magnetic run in fifty ended in another state."}, "notes": ["A learned potential took the relaxation's first steps, and DFT finished it. No distortion of lower symmetry was looked for, except any that an order of spins or orbitals brings, so the crystal may be unstable against one.", "The hull is built from a list of measured and predicted phases of these elements, in the same method. Most of those were relaxed by a learned potential and then loosely by DFT, which in a few left the potential's cell as it was.", "In our tests the cohesive energies of 22 transition metals missed by 0.4 eV per atom on average, and a compound carries its elements' errors in proportion.", "The states at the Fermi level are averaged over about 0.1 eV.", "A label such as Pd1 counts that element's sites, in the structure's order.", "The formation energy is relative to hcp Mg, antiferromagnetic δ-Mn (lower in r²SCAN than its usual form) and fcc Pd (ferromagnetic in r²SCAN, unlike the real metal; the moments lower that metal by about 10 meV per Pd atom).", "Our list of phases has no other structure of this formula, so none was compared.", "r²SCAN can give a metal moments that are too large, or that the real one lacks, and can choose the wrong order."], "caution": "Some of these results are doubtful; see the notes after them.", "structure": {"cell": {"a": 3.917, "c": 15.693}, "sites": [["Mg", "2a", 0, 0, 0], ["Mn", "2a", 0, 0, 0.2477], ["Pd", "2a", 0, 0, 0.4988], ["Pd", "2a", 0, 0, 0.7495], ["Pd", "4b", 0, 0.5, 0.1255], ["Pd", "4b", 0, 0.5, 0.3727]], "relaxed_in": "r²SCAN", "before_relaxation": {"source": "a calculated one from the Open Quantum Materials Database", "space_group": "I4mm", "cell": {"a": 3.968, "c": 15.74}, "sites": [["Mg", "2a", 0, 0, 0], ["Mn", "2a", 0, 0, 0.2478], ["Pd", "2a", 0, 0, 0.4995], ["Pd", "2a", 0, 0, 0.749], ["Pd", "4b", 0, 0.5, 0.1266], ["Pd", "4b", 0, 0.5, 0.3717]]}}, "values": {"formation_energy_eV_per_atom": -0.415, "energy_above_hull_meV_per_atom": 2, "cohesive_energy_eV_per_atom": 4.11, "band_gap_eV": 0.0, "states_at_fermi_level_per_eV_per_atom": 0.79, "unenhanced_sommerfeld_coefficient_mJ_per_K2_per_mol_of_atoms": 1.87, "density_g_per_cm3": 9.9, "volume_Å3_per_atom": 15.05, "magnetic_order": "ferromagnetic", "kind_of_order_is_decided_in_this_method": false, "net_moment_μB_per_formula_unit": 5.29, "dimensions_of_bonding": 3, "is_polar": true, "nearest_neighbours_Å": {"Mn–Pd": 2.74, "Pd–Pd": 2.75, "Mg–Pd": 2.77}, "neighbours": {"Mg": "12 Pd (4 at 2.77, 4 at 2.78 and 4 at 2.80 Å) [cuboctahedron]", "Mn": "12 Pd (4 at 2.74 and 8 at 2.77 Å) [cuboctahedron]", "Pd1": "4 Mg at 2.77 Å and 8 Pd (4 at 2.78 and 4 at 2.79 Å) [cuboctahedron]", "Pd2": "8 Pd (4 at 2.75 and 4 at 2.76 Å) and 4 Mn at 2.77 Å [cuboctahedron]", "Pd3": "2 Mn at 2.74 Å, 8 Pd (2 at 2.76, 4 at 2.77 and 2 at 2.79 Å) and 2 Mg at 2.78 Å [cuboctahedron]", "Pd4": "8 Pd (2 at 2.75, 4 at 2.77 and 2 at 2.78 Å), 2 Mn at 2.77 Å and 2 Mg at 2.80 Å [cuboctahedron]"}, "shortest_distances_of_other_pairs_Å": {"Mg–Mn": 3.89, "Mg–Mg": 3.92, "Mn–Mn": 3.92}, "lowest_mixture_of_other_formulas": [{"formula": "MgPd3", "space_group": "I4/mmm", "share_of_atoms": 0.5, "formation_energy_eV_per_atom": -0.471, "structure_is_from": "the Materials Project"}, {"formula": "MnPd3", "space_group": "I4/mmm", "share_of_atoms": 0.5, "formation_energy_eV_per_atom": -0.364, "structure_is_from": "the Materials Project"}], "energy_above_that_mixture_meV_per_atom": 2}, "notes_on_the_results": {"notes": ["The relaxed crystal is itself among the listed phases, one from OQMD.", "The magnetic order is undecided, since the lowest states are too close to rank with confidence."]}, "run_times": {"relaxation_and_ground_state": ["The learned potential PET-OMat, first guess at the structure, which DFT may not use (8 atoms): 10 s on 4 vCPUs (Intel Xeon).", "r²SCAN single point, 11 runs (spin-polarised): from 7 s (8 atoms, 64 k-points) to 5.0 min (32 atoms, 144 k-points, light settings) on 4 vCPUs, summing to 14 min.", "r²SCAN single point, 2 runs (spin-polarised): 21 s (16 atoms, 288 k-points, light settings) and 5.4 min (32 atoms, 400 k-points) on 16 vCPUs.", "r²SCAN relaxation (8 atoms, 400 k-points, spin-polarised, 6 steps): 34 s on 4 vCPUs (Intel Xeon 6975P-C).", "r²SCAN relaxation (32 atoms, 400 k-points, spin-polarised, 4 steps): 2.8 min on 16 vCPUs (AMD EPYC).", "r²SCAN single point with band energies (8 atoms, 1,600 k-points, bands at 172 k-points, spin-polarised): 88 s on 4 vCPUs (Intel Xeon 6975P-C).", "Together these used 3.4 vCPU-hours."]}}